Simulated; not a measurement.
{"material": "amorphous Si₆₅Al₃₅ oxynitride with 22% N", "nominal_atomic_percent": {"Al": 13.24, "N": 13.68, "O": 48.5, "Si": 24.58}, "how_its_cells_were_made": "The learned potential PET-MAD-S 1.6 cooled 6 melts of about 100 atoms (starting temperature 3800 to 4100 K) at 85 to 90 K/ps, with its pressure corrected to DFT's, to 45% of their starting temperature, and then to 300 K in a few ps. VASP, in r²SCAN+rVV10 without spin, then relaxed each glass's atoms and volume at 0 K. Springs kept the hot anions from pairing. So fast a quench leaves more disorder than a real glass has, and the composition may really crystallise or unmix.", "cell": "Number 5 of 6. One cell's values scatter about the glass's.", "atoms_in_the_cell": {"Al": 14, "N": 14, "O": 50, "Si": 25}, "structure": {"method": "A learned potential's quench, last relaxed in r²SCAN+rVV10 by our DFT code.", "cubic_cell_side_angstrom": 11.066, "positions_angstrom": {"Al": [[0.84, 2.36, 10.55], [5.87, 1.24, 7.24], [8.17, 1.16, 5.31], [4.87, 8.57, 2.73], [0.45, 8.62, 5.86], [11.04, 8.7, 0.35], [6.86, 7.19, 7.6], [8.89, 6.77, 0.53], [2.6, 1.17, 7.91], [5.97, 10.32, 5.49], [6.12, 3.18, 4.74], [10.86, 5.47, 10.27], [3.62, 1.96, 0.85], [10.43, 2.82, 4.01]], "N": [[1.86, 1.38, 0.6], [10.53, 5.59, 8.49], [9.06, 1.69, 3.89], [4.79, 0.48, 1.38], [5.49, 10.04, 3.69], [9.59, 4.92, 0.49], [2.97, 3.65, 1.77], [2.33, 1.85, 6.25], [6.34, 8.31, 8.97], [9.56, 6.82, 2.23], [6.36, 1.81, 3.38], [1.54, 4.42, 7.24], [1.26, 4.24, 10.49], [7.82, 10.52, 5.68]], "O": [[0.85, 5.34, 1.85], [5.97, 6.93, 6.12], [8.33, 9.99, 8.32], [4.66, 2.56, 10.67], [3.72, 10.55, 10.35], [1.75, 10.8, 2.77], [7.82, 7.01, 4.32], [2.69, 6.24, 0.36], [6.94, 2.19, 6.01], [6.06, 3.65, 8.48], [3.36, 1.81, 3.68], [10.53, 7.17, 10.76], [4.77, 0.64, 5.74], [2.97, 8.29, 9.5], [10.2, 2.36, 10.79], [1.17, 9.65, 10.69], [5.85, 10.44, 7.44], [1.57, 9.02, 4.64], [8.27, 2.86, 1.58], [7.24, 7.01, 0.18], [4.57, 3.18, 5.48], [10.38, 9.74, 6.55], [10.93, 2.9, 5.66], [0.5, 8.53, 2.27], [8.72, 3.58, 7.75], [5.39, 7.1, 3.46], [6.33, 10.68, 10.16], [1.72, 2.34, 8.95], [5.36, 8.82, 0.64], [7.21, 1.42, 8.4], [2.09, 6.07, 8.92], [3.17, 8.59, 2.48], [4.79, 6.57, 10.14], [0.93, 7.27, 6.79], [2.15, 10.62, 8.36], [6.47, 4.82, 4.43], [8.42, 8.02, 6.66], [7.81, 5.92, 8.26], [7.91, 0.26, 1.82], [4.37, 1.71, 8.2], [9.33, 5.62, 6.11], [7.85, 3.34, 10.2], [1.96, 3.92, 4.53], [9.43, 9.36, 0.58], [0.85, 2.2, 2.98], [10.03, 4.33, 3.31], [10.28, 7.7, 4.7], [3.65, 4.18, 8.96], [10.54, 0.36, 1.69], [9.32, 9.51, 3.13]], "Si": [[9.0, 3.3, 0.23], [8.94, 7.0, 5.43], [2.07, 4.82, 0.9], [8.79, 9.7, 6.79], [7.93, 1.72, 2.65], [5.49, 0.44, 2.88], [4.74, 3.03, 9.17], [5.08, 10.44, 0.12], [10.11, 8.11, 3.07], [1.39, 3.27, 5.98], [7.53, 2.96, 8.67], [10.29, 5.29, 2.09], [0.99, 0.85, 1.91], [5.98, 7.65, 10.49], [9.1, 5.16, 7.69], [9.26, 10.44, 1.77], [6.29, 6.41, 4.58], [0.92, 5.96, 7.67], [2.34, 3.05, 3.21], [6.74, 9.94, 8.76], [2.43, 9.81, 9.71], [3.19, 6.78, 9.98], [2.05, 4.04, 8.87], [3.72, 1.85, 5.31], [1.86, 9.23, 3.08]]}}, "density": {"method": "The volume that VASP's r²SCAN+rVV10 gave after the learned potential's quench.", "known_error": "It was 4% from the measured density (root mean square) in 45 oxide glasses and dense films.", "g_per_cm3": 2.54}, "thermal_conductivity": {"method": "Calculated by the harmonic theory of Allen and Feldman, in r²SCAN+rVV10 without spin, by our plane-wave PAW DFT code. That relaxed the cell's atoms again at its volume, to 0.003 eV/Å, and found its force constants by perturbation theory, at 500 eV and Γ. They were interpolated to 4×4×4 wavevectors, with the long-ranged forces of the Born charges. A mode's diffusivity sums its couplings to the others by the heat flux, and we gave that sum's delta function a Gaussian's standard deviation of 1.5 meV, which is four spacings of the lower half of the modes. The modes have Bose–Einstein statistics, and the structure is frozen at every temperature. Anharmonicity, the long free paths of sound waves, any electrons' heat and a film's interfaces are left out.", "known_error": "It usually reads low, and it failed its check on films. For about 55 bulk oxide glasses at room temperature, it gave a median 0.8 of the measured value, and 0.65 to 1.1 for eight in ten. About a quarter of those were measured as diffusivities, which we multiplied by our own heat capacities. For 19 oxide and nitride films the median was 0.8 too, but that range was 0.5 to 1.6, and it predicted the changes between one laboratory's films no better than assuming none. In–Zn and In–Ga–Zn oxides read 0.45 to 0.75, and no oxide of Hf or Zr could be checked. Other temperatures are nearly unchecked, and the cold values can be much lower still, as Si₃N₄'s was at 100 K.", "at_300_k_w_per_m_k": 0.953, "along_x_y_and_z_at_300_k_w_per_m_k": [0.932, 0.954, 0.974], "by_temperature_w_per_m_k": {"100 K": 0.422, "150 K": 0.62, "200 K": 0.764, "250 K": 0.871, "300 K": 0.953, "400 K": 1.07, "500 K": 1.14, "600 K": 1.18}}, "dielectric_response": {"method": "Perturbation theory in r²SCAN+rVV10 by our DFT code, on a shifted 2×2×2 mesh, with the ions' part from the harmonic modes at Γ. One soft mode can dominate that part in a cell.", "known_error": "These weren't themselves checked against measurements. In 356 oxide cells both constants were a median 2% above those of a method in VASP, whose static constant erred by about 25% against measured oxides. That one was 1.6 to 1.8 times too high for five of nine films with much La or Zr, and only 0.4 to 0.6 of the four highest measured constants, those of Nb₂O₅, SrTa₂O₆, LaLuO₃ and a bismuth borate.", "electronic_dielectric_constant": 2.62, "static_dielectric_constant": 6.0, "mean_born_charges_e": {"Al": 2.65, "N": -2.04, "O": -1.74, "Si": 3.15}}, "run_times": ["r²SCAN+rVV10 relaxation, perturbation theory with a field and Allen–Feldman sums in our DFT code (103 atoms): 383 s on 16 vCPUs (AMD EPYC)."]}